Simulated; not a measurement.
{"material": "amorphous SiO₂/largely crystalline HfO₂ with an oxide layer of 75% La and 25% Tl", "family": "dipole layers between amorphous silica and largely crystalline hafnia", "design": {"dopant": "Tl", "codopant": "La", "share": 75}, "added_cations_1e14_per_cm2": {"La": 5.44, "Tl": 1.81}, "method": "Learned potentials made this structure. NEP89 quenched the two films, and PET-MAD relaxed them, and then, with every mass set to 25 u, melted the middle of the stack at 5000 K, held it at 3200 K for 4.5 ps, cooled it to 1400 K in 9 ps and then to 100 K, and relaxed it. r²SCAN at 500 eV (PAW, Γ point, dipole correction) then relaxed it for up to 12 steps, towards 0.12 eV/Å. Atoms tagged 0 stayed where the potentials put them, and those tagged 2 moved as one body. The undoped stacks' and crystalline oxides' values were calculated beforehand in the DFT code, with the same PAW files. A threshold shift is the vacuum step of a blank, which is the same stack with a layer of HfO₂, less this stack's.", "check_against_measurements": "This method missed its check: for six elements, differences between mean shifts were 0.32 V off, where 0.25 was allowed and predicting no change gives 0.44. That supports a large change's direction, and not its size. The other quantities are unchecked. No measured shift was compared for Tl.", "limits": "There is no silicon channel, gate metal or fixed charge, and the layer was put at the interface by hand. The potentials have no explicit long-range electrostatics. PET-MAD's energies favour large dipoles more than r²SCAN's do, so it probably exaggerates differences between layers. The slab's free faces can set its gap. The melt's height is fixed by an assumed volume for each oxide, which the added thickness mostly repeats.", "note": "This is one small glass. Its step scatters from glass to glass by 0.6 to 1.2 V, depending on the layer, so only the mean of many is a prediction. A state's shares are as the DFT code divides it among the atoms, and another division would give other shares.", "zero_of_the_shifts": "The blank only adds HfO₂ to HfO₂, which should shift nothing, yet its vacuum step lies 0.26 ± 0.05 V from that of the stack with no layer, for an unknown cause. So the zero of these shifts is unsure by about that much, and those from the blank were mostly more negative than the measured ones.", "threshold_shift_of_all_cells_V": {"mean": -0.825, "standard_error": 0.069, "cells": 127, "mean_from_the_stack_with_no_layer": -0.556}, "r2SCAN": {"vacuum_step_hafnia_less_silica_eV": -0.447, "slab_gap_eV": 3.488, "highest_filled_state_shares": {"O": 0.68, "Si": 0.01, "Hf": 0.02, "La": 0.02, "Tl": 0.27}, "lowest_empty_state_shares": {"O": 0.41, "Si": 0.0, "Hf": 0.59, "La": 0.0, "Tl": 0.0}, "threshold_shift_V": -0.32, "largest_force_left_eV_per_angstrom": 0.423, "dopants": {"La": {"effective_coordination_number": 5.61, "oxygen_bond_angstrom": 2.442, "share_of_its_oxygens_on_Si": 0.4, "share_of_its_oxygens_on_Hf": 0.7}, "Tl": {"effective_coordination_number": 3.76, "oxygen_bond_angstrom": 2.726, "share_of_its_oxygens_on_Si": 0.7, "share_of_its_oxygens_on_Hf": 0.4}}, "Si_O_Si_bridges": 41, "oxygens_on_one_Si": 13, "O_O_bonds": 0}, "structure_from_the_learned_potentials": {"cell_angstrom": [10.5, 10.5, 30.0], "elements": "O Si Si O O Si Si O O Si O O O O O O Si Si O O O O O Si O O O O O Si O O Si Si Si O O O O O Si O Si O O Si O Si O O O O O O Si Si Si O Si O Si O O O O O Si Si Si O O O O O Hf O O O O O Hf O Hf O Hf O O O O Hf O O O O O Hf O Hf Hf O Hf O O Hf Hf O O O O Hf O O Hf O O Hf Hf O Hf Hf O Hf Hf O O O Hf O O O O Hf O Hf O O Hf Hf O O O O O O O O La O La O O La O La O O O La Tl La Tl O", "tags": "100010010110110111110011000011111010011100101100100110011100101100100111222212212121221211222221122221211212112212211212111111212112211222111111111111111111111111", "positions_angstrom": [[2.096, 3.406, 11.22], [0.858, 0.258, 6.869], [0.683, 7.931, 6.521], [0.767, 7.976, 8.151], [4.97, 0.591, 14.478], [5.648, 7.048, 6.776], [1.409, 3.101, 6.934], [2.073, 7.448, 19.419], [6.904, 7.275, 5.723], [0.276, 10.384, 13.089], [10.385, 8.866, 12.677], [8.52, 2.298, 8.397], [3.342, 4.825, 13.092], [6.02, 0.247, 12.097], [2.857, 6.079, 8.241], [4.066, 2.243, 12.569], [2.828, 3.346, 12.746], [1.185, 6.614, 15.572], [9.691, 6.782, 11.38], [2.129, 9.14, 10.344], [10.346, 3.455, 6.676], [1.143, 9.414, 5.987], [9.575, 0.851, 13.602], [9.46, 8.408, 11.433], [4.306, 6.373, 6.12], [8.108, 4.556, 7.175], [7.948, 8.412, 7.808], [8.141, 2.042, 5.923], [7.96, 8.885, 11.723], [8.234, 3.086, 9.807], [7.838, 4.923, 11.951], [4.028, 6.272, 10.618], [6.382, 9.263, 11.45], [8.178, 8.204, 6.187], [4.663, 0.751, 12.929], [1.36, 10.481, 8.392], [1.685, 6.778, 5.993], [3.0, 1.23, 10.099], [6.317, 9.417, 9.803], [1.732, 5.565, 16.688], [8.206, 0.493, 6.477], [6.148, 6.028, 7.924], [8.109, 3.376, 12.601], [6.993, 0.261, 7.572], [1.773, 2.778, 13.837], [2.445, 0.073, 11.118], [1.627, 2.932, 8.521], [8.802, 3.104, 7.0], [10.012, 9.129, 10.073], [5.395, 8.51, 7.505], [6.852, 3.969, 9.426], [8.14, 2.387, 11.257], [5.469, 8.139, 12.113], [9.749, 0.4, 6.991], [2.838, 5.842, 6.647], [2.596, 2.776, 9.825], [8.804, 5.578, 10.789], [8.074, 6.247, 9.498], [6.639, 9.308, 8.24], [1.596, 1.596, 6.301], [9.581, 4.62, 14.774], [2.412, 4.269, 6.361], [3.502, 10.209, 12.287], [7.013, 2.928, 13.654], [9.667, 7.594, 5.998], [8.064, 9.692, 5.482], [3.673, 5.385, 9.438], [0.899, 9.18, 9.242], [7.376, 5.182, 8.492], [9.434, 4.229, 10.057], [9.526, 3.689, 13.387], [3.837, 3.804, 9.355], [4.765, 6.634, 22.706], [4.435, 8.383, 24.517], [3.287, 10.133, 24.091], [7.244, 4.884, 24.471], [5.576, 5.385, 20.797], [9.688, 8.386, 24.515], [7.287, 10.137, 22.512], [9.086, 2.739, 18.774], [0.623, 1.384, 22.985], [5.327, 4.476, 17.807], [5.88, 4.883, 22.993], [8.926, 0.122, 18.916], [3.29, 3.133, 24.089], [1.992, 4.889, 24.467], [0.298, 4.386, 20.828], [7.293, 6.628, 22.51], [7.249, 9.241, 16.153], [4.926, 9.9, 20.217], [4.763, 3.134, 22.698], [4.761, 10.136, 22.707], [10.014, 6.637, 22.702], [1.99, 1.384, 24.457], [9.688, 4.889, 24.518], [1.851, 9.53, 20.042], [3.453, 8.688, 21.095], [8.543, 6.634, 24.094], [5.878, 1.386, 22.996], [9.686, 1.379, 24.513], [8.541, 3.135, 24.1], [8.618, 1.428, 20.964], [2.037, 3.138, 22.505], [1.97, 2.949, 20.328], [4.927, 3.882, 19.578], [7.293, 3.134, 22.513], [6.904, 1.962, 17.193], [10.013, 3.138, 22.709], [0.998, 1.173, 20.665], [0.098, 1.406, 18.032], [10.007, 10.134, 22.696], [7.246, 8.383, 24.463], [7.246, 1.324, 19.051], [2.037, 10.131, 22.504], [2.042, 6.633, 22.505], [8.812, 3.444, 20.662], [7.026, 6.816, 19.902], [4.432, 1.388, 24.517], [5.825, 8.413, 17.346], [3.29, 6.633, 24.093], [2.999, 4.904, 19.997], [0.389, 1.846, 14.983], [3.728, 6.809, 20.477], [7.259, 6.95, 17.836], [3.742, 2.323, 19.817], [8.151, 5.178, 15.266], [0.628, 4.888, 22.99], [1.262, 10.422, 14.368], [1.994, 8.386, 24.462], [0.138, 5.825, 14.58], [0.178, 8.76, 20.914], [8.541, 10.133, 24.093], [7.244, 1.388, 24.472], [8.961, 9.894, 20.832], [4.989, 7.351, 19.016], [4.434, 4.879, 24.512], [0.627, 8.387, 22.986], [5.876, 8.385, 22.993], [8.394, 5.29, 19.759], [3.428, 10.111, 18.906], [8.39, 8.258, 19.859], [9.554, 0.838, 16.39], [6.197, 9.99, 18.614], [1.17, 3.16, 18.559], [1.562, 1.452, 16.553], [5.927, 1.015, 20.771], [3.493, 7.174, 12.739], [0.823, 9.985, 18.316], [9.103, 8.79, 17.415], [6.037, 8.351, 20.988], [6.834, 3.212, 19.753], [2.378, 9.587, 16.342], [4.306, 8.496, 16.231], [7.586, 4.299, 17.418], [2.25, 7.417, 14.668], [10.042, 3.522, 15.892], [1.039, 0.538, 11.775], [0.806, 5.661, 18.789], [3.277, 3.621, 16.196], [7.238, 0.877, 15.098], [6.073, 5.389, 14.017], [0.435, 7.759, 16.497]]}, "structure_after_r2SCAN": {"cell_angstrom": [10.5, 10.5, 30.0], "elements": "O Si Si O O Si Si O O Si O O O O O O Si Si O O O O O Si O O O O O Si O O Si Si Si O O O O O Si O Si O O Si O Si O O O O O O Si Si Si O Si O Si O O O O O Si Si Si O O O O O Hf O O O O O Hf O Hf O Hf O O O O Hf O O O O O Hf O Hf Hf O Hf O O Hf Hf O O O O Hf O O Hf O O Hf Hf O Hf Hf O Hf Hf O O O Hf O O O O Hf O Hf O O Hf Hf O O O O O O O O La O La O O La O La O O O La Tl La Tl O", "tags": "100010010110110111110011000011111010011100101100100110011100101100100111222212212121221211222221122221211212112212211212111111212112211222111111111111111111111111", "positions_angstrom": [[2.484, 3.556, 11.062], [0.858, 0.258, 6.869], [0.683, 7.931, 6.521], [0.767, 7.976, 8.151], [5.06, 0.638, 14.36], [5.648, 7.048, 6.776], [1.409, 3.101, 6.934], [3.111, 7.475, 19.063], [6.904, 7.275, 5.723], [0.509, 10.446, 13.001], [10.502, 8.938, 12.647], [8.52, 2.298, 8.397], [3.807, 4.894, 12.948], [6.245, 0.252, 12.063], [2.857, 6.079, 8.241], [4.474, 2.328, 12.327], [3.26, 3.442, 12.559], [1.864, 6.542, 15.366], [9.817, 6.824, 11.285], [2.201, 9.131, 10.281], [10.346, 3.455, 6.676], [1.143, 9.414, 5.987], [9.897, 0.978, 13.559], [9.561, 8.434, 11.436], [4.306, 6.373, 6.12], [8.108, 4.556, 7.175], [7.948, 8.412, 7.808], [8.141, 2.042, 5.923], [8.053, 8.838, 11.735], [8.266, 3.122, 9.794], [7.916, 5.023, 11.879], [4.368, 6.181, 10.425], [6.505, 9.257, 11.438], [8.178, 8.204, 6.187], [4.869, 0.81, 12.783], [1.36, 10.481, 8.392], [1.685, 6.778, 5.993], [3.138, 1.247, 9.939], [6.364, 9.406, 9.805], [2.73, 5.464, 16.219], [8.206, 0.493, 6.477], [6.148, 6.028, 7.924], [8.376, 3.541, 12.546], [6.993, 0.261, 7.572], [2.22, 2.83, 13.609], [2.594, 0.101, 10.974], [1.627, 2.932, 8.521], [8.802, 3.104, 7.0], [10.031, 9.191, 10.072], [5.395, 8.51, 7.505], [6.852, 3.969, 9.426], [8.253, 2.472, 11.259], [5.587, 8.156, 12.116], [9.749, 0.4, 6.991], [2.838, 5.842, 6.647], [2.777, 2.802, 9.669], [8.884, 5.637, 10.711], [8.09, 6.281, 9.45], [6.639, 9.308, 8.24], [1.596, 1.596, 6.301], [10.196, 4.808, 14.358], [2.412, 4.269, 6.361], [3.702, 10.305, 12.107], [7.486, 3.058, 13.751], [9.667, 7.594, 5.998], [8.064, 9.692, 5.482], [3.869, 5.337, 9.266], [0.899, 9.18, 9.242], [7.376, 5.182, 8.492], [9.463, 4.285, 9.942], [9.907, 3.949, 12.971], [3.994, 3.761, 9.013], [5.831, 6.811, 22.386], [5.501, 8.561, 24.196], [4.352, 10.311, 23.771], [8.31, 5.061, 24.15], [6.637, 5.536, 20.497], [10.754, 8.564, 24.194], [8.352, 10.315, 22.191], [10.125, 2.872, 18.468], [1.689, 1.561, 22.664], [6.326, 4.654, 17.517], [6.945, 5.06, 22.672], [9.985, 0.238, 18.696], [4.355, 3.311, 23.768], [3.058, 5.067, 24.147], [1.351, 4.53, 20.492], [8.358, 6.805, 22.189], [8.081, 9.354, 15.813], [5.929, 10.071, 19.883], [5.828, 3.311, 22.378], [5.827, 10.314, 22.386], [11.08, 6.815, 22.381], [3.056, 1.561, 24.137], [10.753, 5.067, 24.197], [2.875, 9.463, 19.494], [4.455, 8.842, 20.713], [9.608, 6.812, 23.774], [6.944, 1.564, 22.675], [10.751, 1.557, 24.192], [9.607, 3.312, 23.779], [9.706, 1.598, 20.702], [3.103, 3.315, 22.184], [3.044, 3.095, 19.989], [5.978, 4.014, 19.273], [8.359, 3.312, 22.192], [7.757, 2.118, 16.954], [11.079, 3.315, 22.388], [2.026, 1.305, 20.105], [1.15, 1.495, 17.909], [11.073, 10.312, 22.376], [8.312, 8.561, 24.142], [8.29, 1.469, 18.749], [3.103, 10.308, 22.183], [3.108, 6.811, 22.184], [9.861, 3.593, 20.357], [8.069, 6.975, 19.594], [5.498, 1.566, 24.196], [6.72, 8.508, 17.079], [4.355, 6.81, 23.772], [4.091, 5.0, 19.752], [0.941, 1.907, 14.871], [4.765, 6.914, 20.222], [8.206, 7.117, 17.534], [4.806, 2.428, 19.484], [8.872, 5.522, 14.911], [1.694, 5.066, 22.669], [1.596, 10.428, 14.189], [3.06, 8.563, 24.141], [0.934, 5.843, 14.187], [1.256, 8.941, 20.598], [9.607, 10.311, 23.773], [8.309, 1.566, 24.151], [9.999, 10.027, 20.556], [5.98, 7.481, 18.751], [5.5, 5.057, 24.191], [1.693, 8.565, 22.666], [6.941, 8.563, 22.672], [9.425, 5.443, 19.419], [4.489, 10.176, 18.456], [9.442, 8.389, 19.569], [10.355, 0.985, 16.341], [7.24, 10.114, 18.301], [2.242, 3.299, 18.223], [2.355, 1.624, 16.238], [6.998, 1.158, 20.442], [3.628, 7.13, 12.481], [1.832, 9.956, 17.81], [10.019, 8.963, 17.073], [7.066, 8.546, 20.666], [7.888, 3.361, 19.444], [3.46, 9.858, 15.839], [5.251, 8.49, 15.881], [8.592, 4.485, 17.105], [2.718, 7.684, 14.585], [10.552, 3.673, 15.485], [1.2, 0.576, 11.64], [1.777, 5.717, 18.364], [4.22, 3.52, 15.892], [7.705, 0.991, 14.939], [6.587, 5.953, 14.182], [0.906, 7.179, 16.544]]}, "run_times": ["melt and quench of 2 cells with the learned potential PET-MAD, 64 runs (162 atoms): 4,202 to 8,250 s each on 4 vCPUs (AMD EPYC).", "r²SCAN relaxation, 127 runs (162 atoms): 141 to 1,299 s each on 16 vCPUs (AMD EPYC, Intel Xeon).", "HSE06 single point, 4 runs (162 atoms): 503 to 770 s each on 16 vCPUs (AMD EPYC, Intel Xeon)."]}